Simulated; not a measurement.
{"material": "amorphous Zr₈₀Hf₂₀ oxide", "family": "amorphous high-κ oxides", "design": {"base": "Zr", "second": "Hf", "second_percent": 20, "third": null, "third_percent": 0, "fourth": null, "fourth_percent": 0, "nitrogen": 0}, "nominal_atomic_percent": {"Hf": 6.67, "O": 66.67, "Zr": 26.67}, "method": "The learned potential PET-MAD-S 1.6 cooled 6 melts of about 102 atoms (starting temperature 3300 to 4200 K) at 74 to 93 K/ps, with its pressure corrected to DFT's, to 45% of their starting temperature, and then to 300 K in a few ps. r²SCAN+rVV10 then relaxed each glass's atoms and volume at 0 K. Springs kept the hot anions from pairing. So fast a quench leaves more disorder than a real glass has, and the composition may really crystallise or unmix. VASP then calculated the cells in r²SCAN+rVV10 at one k-point, without spin. A cell counts as relaxed if no force is over 0.15 eV/Å. A learned potential proposes how the ions follow a strain or a field, and directions in which it slides are pinned. That can leave one cell's modulus a fifth too high. The moduli are Voigt's averages, an upper bound. Neighbours are counted within 1.32 times the cation's usual distance to its three nearest anions, and their means are over the cations. The mean bond length averages each kind of bond's median. The formation energy is from the elements' crystals and molecules, whose runs had their own cutoff and k-meshes, with no correction. The electrons' responses are plain r²SCAN's. The spectrum is of independent electrons on a finer mesh, with the empty bands raised by HSE06's shift. Tauc's line is fitted where α is 30,000 to 200,000 per cm, and no gap is given where it ends well below the cells' lowest transitions. The index is at 633 nm, from ε∞ in a finite field, with that spectrum's dispersion.", "check_against_measurements": {"summary": "Against measurements on dense films and bulk glasses of oxides and oxynitrides, this method's mean error, and its root-mean-square error in a change, were: density 1% low and 5% (45 cases); Young's modulus 18% low and 21% (29 cases); index 1% high and 3% (34 cases); dielectric constant κ 3% low and 37% (76 cases); Tauc gap 13% low and 23% (31 cases, and 1 with no value). Over amorphous materials of all sorts, they were 1% high and 2% for 50 bond lengths, and 1% high and 13% for 53 coordination numbers. No formation energy or thermal conductivity was compared.", "properties": {"density": {"bar": "met", "least_change_taken_as_resolved": "12%"}, "Young's modulus": {"bar": "missed, with an error in a change of 21% (23% among films), against a bar of 11% and 64% for predicting no change", "least_change_taken_as_resolved": "26%"}, "refractive index": {"bar": "missed, with an error in a change of 4.1% among films, against a bar of 3.5% and 19% for predicting no change", "least_change_taken_as_resolved": "7%"}, "dielectric constant κ": {"bar": "missed, with an error in a change of 37% (45% among films), against a bar of 15% and 90% for predicting no change", "least_change_taken_as_resolved": "57%"}, "Tauc gap": {"bar": "missed, with an error in a change of 23%, against a bar of 9% and 39% for predicting no change", "least_change_taken_as_resolved": "26%"}, "mean bond length": {"bar": "missed, with an error in a change of 2.7% among films, against a bar of 2% and 22% for predicting no change", "least_change_taken_as_resolved": "4%"}, "mean coordination number": {"bar": "missed, with an error in a change of 13% (15% among films), against a bar of 10% and 69% for predicting no change", "least_change_taken_as_resolved": "17%"}}}, "known_limit": "In the comparison with measurements, five of nine films with much La or Zr had a calculated κ of 1.6 to 1.8 times the measured one, though two of LaLuO₃ had a third too little. So a rise in κ that comes from adding either may not be real.", "density_g_per_cm3": {"mean": 6.236, "standard_error": 0.07, "cells": 6}, "youngs_modulus_gpa": {"mean": 139.371, "standard_error": 8.005, "cells": 6}, "refractive_index": {"mean": 2.178, "standard_error": 0.017, "cells": 4}, "static_dielectric_constant": {"mean": 22.768, "standard_error": 0.849, "cells": 4}, "tauc_gap_ev": {"mean": 5.135, "standard_error": 0.065, "cells": 4}, "mean_coordination": {"mean": 6.429, "standard_error": 0.065, "cells": 6}, "mean_bond_length_angstrom": {"mean": 2.127, "standard_error": 0.003, "cells": 6}, "formation_energy_ev_per_atom": {"mean": -3.67, "standard_error": 0.009, "cells": 6}, "reuss_lower_bound_on_youngs_modulus_gpa": 125.131, "neighbours": {"Hf": {"O": {"number": 6.39, "median_distance_angstrom": 2.109}}, "O": {"Hf": {"number": 0.645, "median_distance_angstrom": 2.109}, "Zr": {"number": 2.569, "median_distance_angstrom": 2.132}}, "Zr": {"O": {"number": 6.438, "median_distance_angstrom": 2.132}}}, "spectrum": {"note": "Near and below the gap it includes the defect states that so fast a quench leaves.", "photon_energy_ev": [4.1, 4.6, 5.1, 5.6, 6.1, 6.6, 7.1, 7.6, 8.1], "epsilon_2": [0.0, 0.0, 0.045, 0.422, 1.643, 3.349, 4.855, 5.835, 6.05]}, "notes_on_the_results": {"remarks": ["HSE06's highest filled and lowest empty levels at Γ, which may be a defect's, lie 4.88, 5.02, 5.24, 4.94 eV apart in the cells. It puts the six levels on each side of the gap 1.13 eV further apart, on average, than r²SCAN does.", "Tauc's line is fitted to the cells' mean r²SCAN spectrum of independent electrons, raised by that much, where α is 30,000 to 200,000 cm⁻¹. α first reaches 10,000 cm⁻¹ at 5.30 eV and 100,000 cm⁻¹ at 5.90 eV.", "The cells' own indices are 2.215, 2.157, 2.197, 2.144, and those cells' mean density is 6.290 g/cm³."]}, "run_times": ["melt and quench on the learned potential PET-MAD-S 1.6, 6 runs (99 to 102 atoms): 3,690 to 4,218 s each on 4 vCPUs (Intel Xeon).", "r²SCAN+rVV10 relaxation in VASP, 6 runs (99 to 102 atoms): 274 to 794 s each on 16 vCPUs (AMD EPYC, Intel Xeon).", "r²SCAN response to a field in VASP, 4 runs (99 to 102 atoms): 1,577 to 2,587 s each on 16 vCPUs (AMD EPYC, Intel Xeon).", "r²SCAN+rVV10 force constants in VASP, 4 runs (99 to 102 atoms): 480 to 812 s each on 16 vCPUs (AMD EPYC, Intel Xeon).", "r²SCAN+rVV10 elastic constants in VASP, 6 runs (99 to 102 atoms): 748 to 1,606 s each on 16 vCPUs (AMD EPYC, Intel Xeon).", "HSE06 levels in VASP, 4 runs (99 to 102 atoms): 163 to 240 s each on 16 vCPUs (AMD EPYC, Intel Xeon).", "r²SCAN optical spectrum in VASP, 4 runs (99 to 102 atoms): 651 to 999 s each on 16 vCPUs (Intel Xeon)."]}